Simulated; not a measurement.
{"formula": "PdTeS", "space_group": "C2/m", "property": "electric field gradients and quadrupole couplings", "method": {"name": "r²SCAN", "program": "dft", "known_error": "In our tests on 74 crystals, 83 quadrupole couplings of various elements lay typically 10% from the measured ones, and within 25% four times in five, though small ones can be far off."}, "notes": ["The gradients are for atoms at rest. Vzz is the tensor's principal value of largest size. A coupling is the size of eQVzz/h, for the isotope's tabulated quadrupole moment Q (Stone, IAEA, INDC(NDS)-0833, 2021).", "Spin–orbit coupling is left out, which can move the gradients at and beside Te. In our tests it moved some heavy elements' by next to nothing, and Bi's in Bi₂Se₃ by over half."], "caution": "Some of these results are doubtful; see the notes after them.", "structure": {"cell": {"a": 13.05, "b": 3.735, "c": 5.673, "beta": 101.54}, "sites": [["Pd", "4i", 0.1634, 0, 0.2096], ["Te", "4i", 0.1901, 0, 0.7234], ["S", "4i", 0.459, 0, 0.8243]], "relaxed_in": "r²SCAN", "starting_structure": "a calculated one from the Alexandria database"}, "values": {"sites": {"Pd": {"Vzz_1e21_V_per_m2": null}, "Te": {"Vzz_1e21_V_per_m2": -7.04, "asymmetry": 0.9}, "S": {"Vzz_1e21_V_per_m2": 18.5, "asymmetry": 0.23, "Vzz_axis": "towards a neighbouring S", "isotope": "33S", "quadrupole_coupling_size_MHz": 31.0, "highest_NQR_line_MHz": 15.7}}}, "ground_state": {"method": "r²SCAN", "program": "dft", "energy_above_hull_meV_per_atom": 38, "magnetic_order": "none"}, "notes_on_the_results": {"notes": ["In 10²¹ V/m², Vzz comes out as +1.82 (asymmetry 0.08) at Pd. That isn't given as a value, since it's what is left of large parts that cancel, on which our codes have disagreed.", "By Löwdin's projections, S's p orbital along the axis of Vzz holds 1.08 electrons, and the two across it 1.62 each on average. These counts move charge from anions to cations, so they compare only between sites with like neighbours, and to about 0.03 electron. In our tests such counts followed large changes of a gradient, but not always those of about 10%.", "At Te, a coarser mesh of k-points may change the gradient by up to a quarter, or by 0.04 × 10²¹ V/m² where it is small.", "Where the asymmetry is near 1, Vzz's sign and axis say little."]}, "run_times": {"this_property": ["r²SCAN single point with electric field gradients, 2 runs (6 atoms): 13 s (1,440 k-points) and 23 s (3,300 k-points) on 16 vCPUs (AMD EPYC).", "r²SCAN single point (6 atoms, 756 k-points): 24 s on 4 vCPUs (AMD EPYC).", "Together these used 11 vCPU-minutes."]}}